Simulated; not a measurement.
{"series": "Core levels after adsorption of the radicals CH3, NH2, OH and F on bare Ru(0001)", "what_changes": "the element", "about": "These values are gathered from the members' own records, and the series may have further members that aren't given here. A pair of members is compared in the methods that have both. The methods disagree on it if two put it in opposite orders, each by more than any stated margin, and it's otherwise too close to tell if one is within that margin. Signs are counted likewise. A percentage is null where the mean size is within the margin. Agreement between methods doesn't show that they're right.", "quantities": [{"quantity": "shift from the substrate's own line, of a surface atom that the species has changed, in eV", "methods_and_checks": ["Plane-wave PAW DFT in VASP 6.6.1, as the difference of total energies with and without a core hole, corrected on a surface for the hole's periodic images. Each functional takes the same structure, which r²SCAN+rVV10 in our DFT code relaxed, mostly from a learned potential's proposal. Each element's binding energies are tied to one measured line, so the functionals' agreement on their size shows little, and it's their changes between members that test them. The runs have a frozen core, and on our test molecules r²SCAN's 2p shifts of Al, Si, P and S were on average 6 to 7% larger than all-electron PySCF's, by up to 0.6 eV, and some metals' were off by as large a share or more. A small shift whose initial- and final-state parts nearly cancel can be off by a larger one. A member with unlike atoms of an element gives the sort that its note names. Unless the quantity names an element, that atom can be of another element from one member to the next, as the one that binds comes first. Outside metals each face has its own zero, its vacuum level, so a change of binding energy between faces includes that of their potentials, and spectra wouldn't show it as it stands. Members can differ in their site and coverage, and their own records have the known errors."], "members": [{"member": "CH3", "note": "3d5/2 of surface Ru bonded to 9 Ru, and to C of the species", "r²SCAN": -0.22, "RPBE": -0.21, "PBEsol": -0.19}, {"member": "NH2", "note": "3d5/2 of surface Ru bonded to 9 Ru, and to N of the species", "r²SCAN": -0.17, "RPBE": -0.16, "PBEsol": -0.15}, {"member": "F", "note": "3d5/2 of surface Ru bonded to 9 Ru, and to F of the species; its sort is unchecked against measurements", "r²SCAN": -0.27, "RPBE": -0.26, "PBEsol": -0.23}], "agreement": {"margin": 0.1, "all methods": {"on_each_member's_sign": {"agree": 3, "disagree": 0}, "on_each_pair's_order": {"agree": 0, "disagree": 0, "too_close_to_tell": 3}}, "RPBE against r²SCAN": {"on_each_member's_sign": {"agree": 3, "disagree": 0}, "on_each_pair's_order": {"agree": 0, "disagree": 0, "too_close_to_tell": 3}, "mean_difference": 0.01, "mean_absolute_difference_as_percent_of_the_mean_size": 4.5, "mean_absolute_difference_in_changes_between_members_as_percent_of_their_mean_size": null}, "PBEsol against r²SCAN": {"on_each_member's_sign": {"agree": 3, "disagree": 0}, "on_each_pair's_order": {"agree": 0, "disagree": 0, "too_close_to_tell": 3}, "mean_difference": 0.03, "mean_absolute_difference_as_percent_of_the_mean_size": 13.6, "mean_absolute_difference_in_changes_between_members_as_percent_of_their_mean_size": null}}}]}